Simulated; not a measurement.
{"formula": "Tl2CdSnSe4", "space_group": "I-42m", "property": "an insulator's gap by self-consistent GW, the same whatever the starting functional", "method": {"name": "QSGW, starting from the crystal as relaxed in r²SCAN+rVV10", "program": "VASP 6.6.1; our DFT code", "as_run": ["QSGW, by VASP on top of our DFT code's G₀W₀, on the structure that r²SCAN+rVV10 relaxed in our DFT code, without spin–orbit coupling or phonons. Starting from HSE06, the levels and orbitals are iterated in both G and the screening."], "by_quantity": ["band gap, least direct gap: QSGW"], "in_general": "Quasiparticle self-consistent GW iterates the levels and orbitals until they reproduce themselves, so it doesn't depend on the starting functional. Its screening lacks the attraction between electrons and holes and is too weak, so its gaps were 0.55 eV wider than measured ones on average over 154 crystals (Großmann and colleagues, 2025). Spin–orbit coupling and phonons, which both narrow gaps, are left out. Our DFT code calculates the first step and VASP the further cycles. Our own scripts extrapolate the first step in plane waves and k-points, add the cycles' change, corrected for their coarse mesh, and interpolate onto denser bands."}, "notes": ["QSGW, by VASP on top of our DFT code's G₀W₀, on the structure that r²SCAN+rVV10 relaxed in our DFT code, without spin–orbit coupling or phonons. Starting from HSE06, the levels and orbitals are iterated in both G and the screening."], "structure": {"cell": {"a": 8.045, "c": 6.885}, "sites": [["Tl", "4c", 0, 0.5, 0], ["Cd", "2a", 0, 0, 0], ["Sn", "2b", 0, 0, 0.5], ["Se", "8i", 0.1739, 0.1739, 0.2655]], "relaxed_in": "r²SCAN+rVV10", "starting_structure": "a calculated one, made by putting other elements into a structure from the Materials Project or the Crystallography Open Database and relaxing it with the learned potential PET-OMat"}, "values": {"band_gap_by_QSGW_in_eV": 1.91, "least_direct_gap_by_QSGW_in_eV": 1.91}, "notes_on_the_results": {"notes": ["Band gap by QSGW: 1.91 eV, direct, at the zone-boundary point k = (1, 0, 0). Here k is in the reciprocal axes of the conventional cell.", "Between the two edge states HSE06 gives a gap of 1.11 eV, one step of GW from it gives 1.65 and QSGW gives 1.91.", "Spin–orbit coupling narrows r²SCAN's gap by 0.23 eV, which isn't included."], "on_the_method": {"caveats": ["The numerical error is about ±0.09 eV, its largest part from the first step's extrapolations."], "uncertainty_of_the_calculation": {"band gap": "0.09 eV"}}}, "run_times": {"this_calculation": ["Our DFT code, G₀W₀@HSE06 quasiparticle energies with their ground state, 2 runs (8 atoms, 568 bands, 100 eV screening cutoff): 64 s (32 k-points) and 91 s (4×4×4 k-mesh) on 16 vCPUs (AMD EPYC).", "Our DFT code, G₀W₀@r²SCAN quasiparticle energies with their ground state, 3 runs (8 atoms, 4 k-points): from 17 s (568 bands, 100 eV screening cutoff) to 61 s (1,146 bands, 165 eV screening cutoff) on 4 vCPUs (AMD EPYC), summing to 1.8 min.", "Our DFT code, G₀W₀@r²SCAN quasiparticle energies with their ground state (8 atoms, 4 k-points, 2,195 bands, 260 eV screening cutoff): 79 s on 16 vCPUs (AMD EPYC).", "Our DFT code, r²SCAN single point, 2 runs (8 atoms): 10 s (45 k-points) and 12 s (192 k-points) on 4 vCPUs (AMD EPYC).", "Our DFT code, r²SCAN single point with band energies, 2 runs (8 atoms, 5×5×5 k-mesh): 12 s (bands at 3 k-points) and 16 s (bands at 59 k-points) on 4 vCPUs (AMD EPYC).", "Our DFT code, r²SCAN+SOC single point with band energies (8 atoms, 4×4×4 k-mesh, with a search for the band edges over many further k-points): 25 s on 16 vCPUs (AMD EPYC)."]}}